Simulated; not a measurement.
{"formula": "Sc6WO12", "space_group": "R-3", "property": "point defect", "of": {"defect": "interstitial H"}, "method": {"name": "DD-RSH-CAM supercell at one k-point, with the atoms held where r²SCAN left them after a search in PBEsol, and corrected for its size", "program": "VASP 6.6.1, with our DFT code for the band gap and the permittivities, and pydefect 0.10.1 for the correction", "known_error": "This sort of defect wasn't checked systematically, but donors' levels deeper than 0.1 eV were 0.4 eV from measured ones on average, and anion vacancies' 0.2 eV."}, "notes": ["Charges from +1 to −1 were calculated, in a supercell of 114 atoms whose images lie 11.1 Å apart. There, at one mean-value k-point, away from Γ, VASP relaxed twelve defect structures with PBEsol, and then, with r²SCAN, the best at each charge that the defect held. A relaxation stops, often at its first step in the second functional, once it is predicted to gain under 4 meV more in the first or 8 meV in the second, and that gain is counted. One that runs out of steps may have up to 50 meV left. The size correction (after Kumagai and Oba) uses a static permittivity of 23 to 34 by axis.", "Only its likeliest places were calculated, so a lower one may have been missed. Only the nearest neighbours are listed, so longer bonds may be left out.", "The remaining notes are on the crystal's structure and ground state.", "In a wide-gap oxide of Ti, V, Nb, Ta, Mo or W, the gap in r²SCAN is typically 0 to 15% below the measured edge of absorption, by our tests."], "caution": "Some of these results are doubtful; see the notes after them.", "structure": {"cell": {"a": 9.242, "c": 8.728}, "sites": [["Sc", "18f", 0.0331, 0.2498, 0.639], ["W", "3a", 0, 0, 0], ["O", "18f", 0.0243, 0.1848, 0.8796], ["O", "18f", 0.0242, 0.2169, 0.3945]], "relaxed_in": "r²SCAN", "starting_structure": "a calculated one from the Materials Cloud three-dimensional crystals database, as copied in the data set Massive Atomic Diversity"}, "values": {"host_band_gap_eV": 5.66, "stable_charges": [1, 0, -1], "transition_levels": [{"charges": "+1/0", "above_valence_band_eV": 4.23, "below_conduction_band_eV": 1.43}, {"charges": "0/-1", "above_valence_band_eV": 4.89, "below_conduction_band_eV": 0.77}]}, "ground_state": {"method": "r²SCAN", "program": "our DFT code", "energy_above_hull_meV_per_atom": 0, "magnetic_order": "none"}, "notes_on_the_results": {"notes": ["VASP then ran DD-RSH-CAM on four of the defect's structures and on the perfect cell, with the atoms held. Those are the states that were stable in r²SCAN or might become so, and the hybrid hasn't tested any other charge. The valence-band top is the perfect cell's highest level, moved by r²SCAN's step from its k-point to the true top, and the gap of 5.7 eV is DD-RSH-CAM's by our DFT code. These values leave out spin–orbit coupling, which narrows the ground state's gap by 0.07 eV. DD-RSH-CAM's share of exact exchange falls from 100% at short range to 21% at long range, which is the inverse of the crystal's electronic permittivity, and is half way between at 0.3 Å. Where a band edge is made of d levels whose shell isn't full, DD-RSH-CAM's gap can be far too wide: by 1 to 3 eV in the monoxides from MnO to NiO (Liu et al., 2020, J. Phys.: Condens. Matter 32, 015502). In our tests it is 0.7 eV too wide in TiO₂, whose shell is empty, and in LiCoO₂, whose cobalt has no moment, it is 6.5 eV where HSE06 gives 4.2.", "As the Fermi level rises through the gap, the defect's charge goes from +1 to 0, then −1. (+1/0) lies 4.23 eV above the valence-band top and 1.43 eV below the conduction-band bottom. (0/−1) lies 4.89 eV above the valence-band top and 0.77 eV below the conduction-band bottom.", "Counting from the valence-band top, the study from r²SCAN's energies, in HSE06's gap of 4.7 eV, has (+1/0) at 3.68 eV; (0/−1) unsettled at 3.72 eV. That puts (+1/0) 0.98 eV below HSE06's conduction-band bottom. That study's energy at a charge of 0 isn't plain r²SCAN's, whose self-interaction tends to spread a carrier. The trapped electron's energy is taken from its orbital, as calculated in the same structure without that carrier.", "At a charge of +1, it has 1 O at 0.99 Å. At a charge of 0, with one unpaired electron and 88% of the atoms' spin on one W, it has 1 O at 0.99 Å. At a charge of −1, it has 1 W at 1.68 Å.", "With self-interaction taken out, the study in r²SCAN traps an electron 0.98 eV from the conduction-band bottom, at a charge of 0. Methods can differ by half an eV or more on such a carrier, even on one structure.", "In the study in r²SCAN, the last electron at a charge of −1 is bound hardly more deeply, if at all, than one that traps itself in the perfect crystal, which gains 0.81 eV with its self-interaction avoided. So it may belong or pass to the host, and that charge may not be stable."]}, "run_times": {"this_property": ["Our DFT code, r²SCAN DFPT permittivity and Born charges with their ground state (19 atoms, 54 k-points, further k-points of its own for the field's response): 11 s on 16 vCPUs (AMD EPYC).", "Our DFT code, RPA@r²SCAN dielectric matrix at one q-point with its ground state (19 atoms, 4 k-points, 898 empty bands, 150 eV screening cutoff): 18 s on 16 vCPUs (AMD EPYC).", "Our DFT code, DD-RSH-CAM single point (19 atoms, 3×3×3 k-mesh): 25 s on 16 vCPUs (AMD EPYC).", "Our DFT code, DD-RSH-CAM's screened stand-in single point with band energies (19 atoms, 3×3×3 k-mesh, bands at 6 k-points): 78 s on 16 vCPUs (AMD EPYC).", "Our DFT code, HSE06 single point with band energies (19 atoms, 3×3×3 k-mesh, bands at 6 k-points): 71 s on 16 vCPUs (AMD EPYC).", "Our DFT code, r²SCAN single point with band energies (19 atoms, 100 k-points, bands at 4 k-points): 12 s on 4 vCPUs (AMD EPYC).", "Our DFT code, r²SCAN DFPT Γ-point phonons, permittivity and Born charges with their ground state (19 atoms, 54 k-points, further k-points of its own for the field's response): 31 s on 16 vCPUs (AMD EPYC).", "pydefect, finite-size charge corrections, 18 runs: 2 to 5 s each on 4 vCPUs, summing to 66 s.", "Its runs, timed or not, include those on the perfect crystal, and the semilocal search for the defect's structures."]}}